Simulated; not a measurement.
{"formula": "K2InVI6", "space_group": "R3", "property": "relaxed structure and formation energy", "method": {"name": "r²SCAN+U+rVV10 (U = 1 eV on V)", "program": "our DFT code", "known_error": "On oxides and halides with a U in our tests, it missed measured formation enthalpies by 0.03 eV per atom and volumes by 2% on average. Its competing phases and elements may have used any of our builds. Put on one zero, their energies agreed within 0.13 meV per atom in nine of ten, but about one magnetic run in fifty ended in another state."}, "notes": ["A learned potential took the relaxation's first steps, and DFT finished it. No distortion of lower symmetry was looked for, except any that an order of spins or orbitals brings, so the crystal may be unstable against one.", "The values with spin–orbit coupling rest on a further run, with no atom moved and the spins started along c. All the others leave it out. In our tests on six compounds, our DFT code and VASP differed by 0.01 eV per atom on average in the coupling's effect on the formation energy.", "The hull is built from a list of measured and predicted phases of these elements, in the same method. Most of those were relaxed by a learned potential and then loosely by DFT, which in a few left the potential's cell as it was.", "The energies of the metals with a U, and of O₂, F₂ and Cl₂, each have a shift that is fitted to measured formation enthalpies.", "A label such as K1 counts that element's sites, in the structure's order.", "The formation energy is relative to bcc K, fcc In, V's fitted energy and solid I₂.", "Our list of phases has no other structure of this formula, so none was compared.", "Its gap is called direct or indirect in the zone of the magnetic cell, which is twice as large as the crystal's primitive cell and folds its bands.", "In our tests on five chlorides and bromides, the gap in r²SCAN with a U was up to 1.5 eV too narrow.", "r²SCAN+U+rVV10 can choose the wrong magnetic order, or give one to a crystal that really has none."], "caution": "Some of these results are doubtful; see the notes after them.", "structure": {"cell": {"a": 8.251, "c": 19.763}, "sites": [["K", "3a", 0, 0, 0], ["K", "3a", 0, 0, 0.4952], ["In", "3a", 0, 0, 0.224], ["V", "3a", 0, 0, 0.722], ["I", "9b", 0.0128, 0.4201, 0.469], ["I", "9b", 0.0865, 0.7344, 0.3054]], "relaxed_in": "r²SCAN+U+rVV10 (U = 1 eV on V)", "before_relaxation": {"source": "a calculated one from the Alexandria database", "space_group": "R3", "cell": {"a": 8.458, "c": 20.797}, "sites": [["K", "3a", 0, 0, 0], ["K", "3a", 0, 0, 0.4883], ["In", "3a", 0, 0, 0.2128], ["V", "3a", 0, 0, 0.7066], ["I", "9b", 0.0361, 0.428, 0.4491], ["I", "9b", 0.0926, 0.7163, 0.2934]]}}, "values": {"formation_energy_eV_per_atom": -0.986, "energy_above_hull_meV_per_atom": 111, "band_gap_eV": 0.26, "gap_is_direct": false, "least_direct_gap_eV": 0.36, "density_g_per_cm3": 4.3, "volume_Å3_per_atom": 38.84, "magnetic_order": "antiferromagnetic", "kind_of_order_is_decided_in_this_method": true, "net_moment_μB_per_formula_unit": 0.0, "formation_energy_with_spin_orbit_eV_per_atom": -0.973, "band_gap_with_spin_orbit_eV": 0.22, "dimensions_of_bonding": 3, "is_polar": true, "nearest_neighbours_Å": {"V–I": 2.88, "In–I": 3.08, "K–I": 3.43}, "neighbours": {"K1": "6 I (3 at 3.43 and 3 at 3.72 Å)", "K2": "6 I (3 at 3.45 and 3 at 3.69 Å)", "In": "6 I (3 at 3.08 and 3 at 3.11 Å) [InI₆ octahedron, angles 86 to 95°]", "V": "6 I at 2.88 Å [VI₆ octahedron]", "I1": "1 V at 2.88 Å, 1 In at 3.11 Å and 2 K at 3.45 and 3.72 Å", "I2": "1 V at 2.88 Å, 1 In at 3.08 Å and 2 K at 3.43 and 3.69 Å"}, "lowest_mixture_of_other_formulas": [{"formula": "KInI3", "space_group": "P-3", "share_of_atoms": 0.5, "formation_energy_eV_per_atom": -1.052, "structure_is_by_analogy": true}, {"formula": "VI2", "space_group": "P-3m1", "share_of_atoms": 0.3, "formation_energy_eV_per_atom": -0.774, "structure_is_from": "the Materials Project"}, {"formula": "KI", "space_group": "Fm-3m", "share_of_atoms": 0.2, "formation_energy_eV_per_atom": -1.693, "structure_is_from": "the Materials Project"}], "energy_above_that_mixture_meV_per_atom": 111}, "notes_on_the_results": {"notes": ["The crystal's relaxation moved far from the starting structure.", "Through its 6 I, In shares corners with 6 V. Through its 6 I, V shares corners with 6 In. That count leaves out K.", "In its magnetic order, a distortion strains the crystal by up to 0.5% and shifts atoms by up to 0.08 Å, which is averaged out in the structure that is given. Before that averaging, V has 6 I at 2.86 to 2.90 Å.", "Occupations of the d shells' natural orbitals, out of 1 for each spin, with U = 1 eV on V: V, majority 0.99, 0.98 × 2, 0.20 × 2 and minority 0.13 × 2, 0.03 × 3.", "The electrons with a U may settle in several states, and this is the lowest that a search found in this cell.", "Spin–orbit coupling changes the gap by at most a third, and on average narrows the direct gaps by under a third of the least one, so the bands are taken not to be inverted by it. Its band edges weren't searched for again with spin–orbit coupling, so its gap with that may be too wide."]}, "run_times": {"relaxation_and_ground_state": ["The learned potential PET-OMat, first guess at the structure, which DFT may not use (10 atoms): 11 s on 4 vCPUs (AMD EPYC).", "Our DFT code, r²SCAN+U+rVV10 single point, 4 runs (10 atoms, 3×3×3 k-mesh, spin-polarised): 21 s to 1.8 min each on 4 vCPUs (Intel Xeon), summing to 4.2 min.", "Our DFT code, r²SCAN+U+rVV10 single point, 9 runs (light settings): from 16 s (20 atoms, 12 k-points, spin-polarised) to 1.7 min (40 atoms, 16 k-points, spin-polarised) on 16 vCPUs (Intel Xeon), summing to 7.4 min.", "Our DFT code, r²SCAN+U+rVV10 search for the lowest filling of the orbitals, 2 runs (spin-polarised, light settings): 2.1 min (20 atoms, 4 k-points) and 2.7 min (10 atoms, 9 k-points) on 4 vCPUs (Intel Xeon).", "Our DFT code, r²SCAN+U+rVV10 relaxation, 5 runs (spin-polarised): from 91 s (10 atoms, 4×4×4 k-mesh, 8 steps) to 4.8 min (10 atoms, 5×5×5 k-mesh, 5 steps) on 16 vCPUs, summing to 15 min.", "Our DFT code, r²SCAN+U+rVV10 single point with band energies, 3 runs (20 atoms, spin-polarised): from 73 s (18 k-points, bands at 14 k-points) to 7.4 min (108 k-points, bands at 135 k-points) on 16 vCPUs (Intel Xeon), summing to 15 min.", "Our DFT code, r²SCAN+U+rVV10+SOC single point with band energies (20 atoms, 18 k-points, bands at 14 k-points): 2.8 min on 16 vCPUs (Intel Xeon).", "Together these used 11 vCPU-hours."]}}